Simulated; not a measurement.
{"property": "energy of a planar fault in a random alloy", "host": "GaAs", "host_structure": "zinc-blende", "alloy": "GaAs(1−x)Sb(x) at x = 0.25", "fault": "intrinsic stacking fault on (1 1 1)", "series": ["The intrinsic stacking fault on (1 1 1) in zinc-blende GaAs(1−x)Sb(x)"], "definition": "The energy is the excess over the same cell before it slips, for each unit of area. It's the mean over six planes, each slipped in turn in its three directions, with no atoms changing places, and so with no segregation. The alloy is taken as random, in the host's structure, and needn't be stable so.", "method": "r²SCAN, with plane waves and PAW, in a leaning periodic cell of 144 atoms with no vacuum, and one fault in its 20 Å. The cell is a special quasirandom one of our own making, with as many guests in each plane, annealed so that their pairs, and the changes in those on slipping, are near a random alloy's. Its volume and atoms were relaxed. After each slip the atoms and the cell's height relaxed again. The plane waves faded out smoothly about a cutoff of 390 eV, with Gaussian smearing of 0.02 eV, and energies are taken to zero width. It was relaxed on 2×2×1 k-points, and its energy is on 3×3×1. The DFT code's search for lower electronic states ran on each final structure, and included magnetic ones. HSE06 and PBEsol repeated every slip as single points on r²SCAN's structures, at 300 and 300 eV. The structures were scaled by 0.999 for PBEsol, which brings the pure host to that functional's own volume. HSE06 took the coarser mesh, and its energies add r²SCAN's change from that to the finer one. There is no spin–orbit coupling, and no vibration or temperature. r²SCAN took 3 such cells, from different seeds, and the energy is their mean. The other methods took the first alone, and add r²SCAN's change from that to the mean. The details below are the first's.", "known_errors": "The changes from the pure host missed their check against six measured alloys, of Cu, Ag, Ni and Ge. All fell, as measured, but five fell too far, and the median error was 91% (19 mJ/m²). In Cu that can take the energy below zero, where the measured ones stay positive. The one semiconductor was GeSi, whose measured change is within its own error. Real alloys needn't be random. Denser k-meshes moved three metallic alloys' energies by about 2 mJ/m² or less, which is up to a third of a small one. Six pure metals in this short cell were within 3 mJ/m² of their own records, which is 16% for Ag. Dilute cells from different seeds can be alike, and then understate the error.", "fault_energy_mJ_per_m2": {"r2SCAN": 49.4, "HSE06": 42.2, "PBEsol": 45.0}, "agreement": "The methods agree on the sign. They span 7.2, or 16% of their mean size.", "by_cell_r2SCAN_mJ_per_m2": [49.7, 48.9, 49.7], "by_slip_mJ_per_m2": {"r2SCAN": [53.1, 50.7, 48.7, 44.3, 50.9, 54.9, 51.0, 51.4, 44.6, 43.9, 50.1, 51.5, 48.2, 54.8, 45.9, 46.5, 52.2, 50.9], "HSE06": [45.8, 43.6, 41.4, 37.1, 43.6, 47.7, 43.7, 44.2, 37.5, 36.8, 43.0, 44.4, 41.0, 47.6, 38.8, 39.2, 44.9, 43.7], "PBEsol": [48.6, 46.1, 44.1, 40.1, 46.5, 50.4, 46.5, 47.1, 40.3, 39.9, 45.6, 47.0, 43.8, 50.2, 41.7, 42.3, 47.6, 46.7]}, "standard_deviation_of_single_slips_r2SCAN_mJ_per_m2": 3.4, "at_the_fault_r2SCAN": {"on_the_coarser_mesh_mJ_per_m2": 49.7, "expansion_along_the_normal_ang": 0.034, "bonds_across_a_plane": {"As–Ga": {"count": 27.0, "mean_ang": 2.472}, "Ga–Sb": {"count": 9.0, "mean_ang": 2.617}}}, "before_the_slip_r2SCAN": {"a_ang": 5.783, "a_over_the_host's": 1.0204, "bonds_in_the_cell": {"As–Ga": {"count": 216.0, "mean_ang": 2.471}, "Ga–Sb": {"count": 72.0, "mean_ang": 2.612}}, "mean_bader_charges_e": {"Ga": 0.67, "Sb": -0.41, "As": -0.75}, "cell_ang": [[12.268, -7.083, 0.0], [0.0, 14.166, 0.0], [0.0, 0.0, 20.034]], "atoms_ang": ["Ga 2.040 1.188 0.306", "Ga 4.066 4.738 0.403", "Ga 6.068 1.226 0.432", "Ga 8.076 4.774 0.459", "Ga 10.110 1.111 0.379", "Ga 0.134 11.841 0.467", "Ga 2.160 8.339 0.462", "Ga 4.099 -2.333 0.417", "Ga 6.150 8.256 0.369", "Ga 8.054 -2.313 0.307", "Ga 10.225 -6.070 0.461", "Ga 0.095 4.648 0.534", "Sb 2.035 1.191 2.921", "As 4.095 4.747 2.892", "As 6.084 1.216 2.926", "As 8.162 4.760 2.922", "Sb 10.221 1.198 2.970", "As 0.026 11.814 2.947", "As 2.117 8.264 2.922", "As 4.068 -2.374 2.897", "As 6.127 8.224 2.821", "Sb 8.146 -2.358 2.918", "As 10.228 -5.966 2.926", "As 0.068 4.704 2.997", "Ga 4.147 2.447 3.797", "Ga 6.119 5.922 3.641", "Ga 8.056 2.435 3.774", "Ga 10.230 5.890 3.764", "Ga 0.132 9.488 3.743", "Ga 2.047 -1.266 3.796", "Ga 4.151 9.437 3.644", "Ga 6.001 -1.123 3.799", "Ga 8.156 -4.864 3.649", "Ga 10.341 -1.251 3.844", "Ga -0.094 2.387 3.835", "Ga 2.096 5.912 3.782", "As 4.075 2.340 6.274", "Sb 6.128 5.869 6.262", "As 8.148 2.355 6.227", "As 10.264 5.896 6.236", "As -0.011 9.432 6.204", "As 2.018 -1.145 6.261", "Sb 4.054 9.474 6.256", "As 6.086 -1.117 6.261", "Sb 8.228 -4.700 6.272", "As 10.292 -1.181 6.291", "As 0.020 2.366 6.308", "As 2.022 5.875 6.270", "Ga -0.003 0.010 7.094", "Ga 2.060 3.529 7.095", "Ga 4.047 0.005 7.105", "Ga 6.107 3.416 7.125", "Ga 8.202 -0.012 6.922", "Ga 10.222 3.533 6.922", "Ga 0.030 7.098 7.092", "Ga 1.900 10.708 7.040", "Ga 3.983 7.033 7.200", "Ga 6.132 -3.413 7.182", "Ga 8.281 7.029 7.193", "Ga 10.352 -3.480 7.175", "As -0.002 0.062 9.592", "As 2.049 3.534 9.587", "As 4.055 0.024 9.584", "As 6.051 3.575 9.571", "Sb 8.178 -0.056 9.529", "Sb 10.230 3.597 9.533", "As 0.071 7.009 9.582", "Sb 2.049 10.635 9.641", "As 4.078 7.051 9.655", "As 6.146 -3.554 9.646", "As 8.177 7.109 9.646", "As 10.268 -3.577 9.639", "Ga 2.030 1.197 10.416", "Ga 4.048 4.722 10.435", "Ga 6.054 1.253 10.324", "Ga 8.048 4.760 10.371", "Ga 10.347 1.133 10.355", "Ga 0.005 11.969 10.546", "Ga 2.054 8.157 10.505", "Ga 4.191 -2.296 10.479", "Ga 6.107 8.254 10.432", "Ga 8.205 -2.513 10.454", "Ga 10.237 -5.908 10.457", "Ga 0.026 4.676 10.438", "As 2.002 1.175 12.899", "As 4.032 4.761 12.916", "Sb 6.072 1.152 12.916", "Sb 8.163 4.785 12.980", "Sb 10.294 1.166 12.953", "As 0.060 11.884 13.004", "As 2.083 8.245 12.971", "As 4.073 -2.396 12.946", "As 6.103 8.269 12.932", "As 8.183 -2.493 12.906", "As 10.247 -5.869 12.941", "As 0.040 4.677 12.916", "Ga 3.944 2.432 13.712", "Ga 6.001 5.968 13.838", "Ga 8.162 2.352 13.891", "Ga 10.333 6.005 13.817", "Ga 0.151 9.530 13.798", "Ga 2.097 -1.142 13.797", "Ga 4.096 9.432 13.771", "Ga 6.144 -1.341 13.690", "Ga 8.163 -4.803 13.775", "Ga 10.223 -1.340 13.666", "Ga 0.012 2.352 13.754", "Ga 2.023 5.905 13.770", "Sb 4.040 2.408 16.321", "As 6.117 5.949 16.318", "As 8.204 2.442 16.334", "As 10.242 5.943 16.268", "As 0.078 9.510 16.253", "As 2.010 -1.202 16.290", "As 4.076 9.408 16.272", "Sb 6.127 -1.234 16.291", "As 8.160 -4.815 16.258", "Sb 10.236 -1.202 16.261", "As 0.006 2.315 16.241", "As 2.082 5.922 16.241", "Ga -0.002 -0.019 17.115", "Ga 1.898 3.639 17.160", "Ga 3.979 -0.060 17.181", "Ga 6.203 3.636 17.176", "Ga 8.167 0.135 17.175", "Ga 10.287 3.588 16.988", "Ga 0.125 7.161 16.989", "Ga 2.084 10.637 17.134", "Ga 4.080 7.083 17.135", "Ga 6.131 -3.698 17.147", "Ga 8.189 7.049 17.110", "Ga 10.217 -3.703 17.030", "As 0.026 -0.024 19.596", "As 2.054 3.545 19.619", "As 4.076 -0.002 19.633", "As 6.100 3.574 19.654", "As 8.067 0.037 19.614", "Sb 10.229 3.585 19.600", "Sb 0.056 7.079 19.604", "As 2.115 10.655 19.628", "As 4.108 7.092 19.615", "As 6.079 -3.575 19.607", "As 8.158 7.062 19.602", "Sb 10.218 -3.613 19.633"]}, "run_times": ["r²SCAN relaxation of the perfect crystal, in the DFT code (2 atoms): 9 s on 8 vCPUs (AMD EPYC).", "r²SCAN relaxation and single point of the perfect alloy, in the DFT code, 3 runs (144 atoms): 489 to 798 s each on 16 vCPUs (AMD EPYC).", "r²SCAN relaxation and single point of the alloy, slipped on one plane, in the DFT code, 54 runs (144 atoms): 403 to 859 s each on 16 vCPUs (AMD EPYC).", "HSE06 single points on r²SCAN's structures, in the DFT code (144 atoms): 251 s on one H200.", "PBEsol search for the perfect crystal's volume, in the DFT code (2 atoms): 3 s on 8 vCPUs (AMD EPYC).", "PBEsol single points on r²SCAN's structures, in the DFT code, 19 runs (144 atoms): 128 to 241 s each on 16 vCPUs (AMD EPYC)."]}